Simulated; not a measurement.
{"formula": "CsGdCdS3", "space_group": "Cmcm", "property": "electric field gradients and quadrupole couplings", "method": {"name": "r²SCAN+rVV10", "program": "dft", "known_error": "In our tests on 74 crystals, none a known magnet or with a U, 83 quadrupole couplings lay typically 10% from the measured ones, but small ones can be far off, and in four salts with nearly degenerate d orbitals Fe's Mössbauer splittings were mostly 1.6 to 3 times too large."}, "notes": ["The gradients are for atoms at rest. Vzz is the tensor's principal value of largest size. A coupling is the size of eQVzz/h, for the isotope's tabulated quadrupole moment Q (Stone, IAEA, INDC(NDS)-0833, 2021). A site's number counts its element's sites in the structure's order.", "Spin–orbit coupling is left out, which can move the gradients at and beside Gd. In our tests it moved some heavy elements' by next to nothing, and Bi's in Bi₂Se₃ by over half.", "The gradient at Gd is less sure than the known error says: in our tests on three metals, Gd's was 0.4 to 1.6 times the measured one.", "The gradients are those of the magnetic state, whose order, uneven filling of the orbitals or slight distortion can give a site a gradient or an asymmetry that the structure's symmetry forbids. Where it makes a site's atoms differ, the largest is given. An NQR line leaves out the hyperfine field of that order, which would split it.", "The remaining notes are on the crystal's structure and ground state.", "The gap in r²SCAN+rVV10 is typically 20 to 30% too narrow, by our tests.", "r²SCAN+rVV10 can choose the wrong magnetic order, or give one to a crystal that really has none."], "caution": "Some of these results are doubtful; see the notes after them.", "structure": {"cell": {"a": 4.149, "b": 15.3, "c": 10.797}, "sites": [["Cs", "4c", 0, 0.2613, 0.25], ["Gd", "4a", 0, 0, 0], ["Cd", "4c", 0, 0.5443, 0.25], ["S", "4c", 0, 0.9452, 0.25], ["S", "8f", 0, 0.3813, 0.5461]], "relaxed_in": "r²SCAN+rVV10", "starting_structure": "a calculated one, made by putting other elements into a structure from the Materials Project or the Crystallography Open Database and relaxing it with the learned potential PET-OMat"}, "values": {"sites": {"Cs": {"Vzz_1e21_V_per_m2": 6.12, "asymmetry": 0.24, "isotope": "133Cs", "quadrupole_coupling_size_MHz": 0.508, "highest_NQR_line_MHz": 0.108}, "Gd": {"Vzz_1e21_V_per_m2": 7.84, "asymmetry": 0.8, "isotope": "155Gd", "quadrupole_coupling_size_MHz": 241, "highest_NQR_line_MHz": 133}, "Cd": {"Vzz_1e21_V_per_m2": -8.95, "asymmetry": 0.12}, "S1": {"Vzz_1e21_V_per_m2": 4.24, "asymmetry": 0.97, "Vzz_axis": "along a", "isotope": "33S", "quadrupole_coupling_size_MHz": 7.11, "highest_NQR_line_MHz": 4.07}, "S2": {"Vzz_1e21_V_per_m2": 7.77, "asymmetry": 0.1, "Vzz_axis": "towards a neighbouring Cd", "isotope": "33S", "quadrupole_coupling_size_MHz": 13.0, "highest_NQR_line_MHz": 6.53}}}, "ground_state": {"method": "r²SCAN+rVV10", "program": "dft", "energy_above_hull_meV_per_atom": 9, "magnetic_order": "antiferromagnetic"}, "notes_on_the_results": {"notes": ["By Löwdin's projections, S1's p orbital along the axis of Vzz holds 1.63 electrons, and the two across it 1.65 each on average; S2's p orbital along the axis of Vzz holds 1.55 electrons, and the two across it 1.65 each on average. These counts move charge from anions to cations, so they compare only between sites with like neighbours, and to about 0.03 electron. In our tests an imbalance of under 0.2 electron followed the gradient poorly.", "Where the asymmetry is near 1, Vzz's sign and axis say little."]}, "run_times": {"this_property": ["r²SCAN+rVV10 single point with electric field gradients (24 atoms, 72 k-points, spin-polarised): 69 s on 16 vCPUs (Intel Xeon).", "r²SCAN+rVV10 single point (24 atoms, 72 k-points, spin-polarised): 84 s on 16 vCPUs (Intel Xeon).", "Together these used 41 vCPU-minutes."]}}